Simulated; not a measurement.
{"formula": "MnSc3N4", "space_group": "Cmmm", "property": "magnetocrystalline anisotropy and orbital moments", "method": {"name": "r²SCAN with spin–orbit coupling, in the projected form, by second variation, summed by tetrahedra", "program": "dft", "known_error": "On 20 ferromagnetic metals in our tests, given their measured structures and orders, it had the measured easy direction for 16 and the anisotropy constant within a factor of two for 10, but another order can reverse its sign. r²SCAN has no unique form for spins that can tilt. On 60 random magnets with small cells, in the DFT code but with smearing, older PAW data and coarser k-meshes, the spin–orbit part in its multicollinear form, which we trust less, differed from the projected form's by a median of 21%, and had the other sign for 6. In the projected form, second variation came within 10% of self-consistent runs for 56 of the 58 of those that had both."}, "notes": ["The anisotropy is for 0 K, and includes the dipolar energy. We haven't tested the orbital moments against measurements.", "An element's sites are numbered as they come in the structure.", "The remaining notes are on the crystal's structure and ground state.", "r²SCAN can give a metal moments that are too large, or that the real one lacks, and can choose the wrong order."], "caution": "The crystal's structure or ground state is in some doubt; see the notes after the results.", "structure": {"cell": {"a": 6.325, "b": 8.639, "c": 3.192}, "sites": [["Mn", "2a", 0, 0, 0], ["Sc", "2b", 0.5, 0, 0], ["Sc", "4f", 0.25, 0.25, 0.5], ["N", "4h", 0.2549, 0, 0.5], ["N", "4i", 0, 0.2394, 0]], "relaxed_in": "r²SCAN", "starting_structure": "a calculated one from the Alexandria database"}, "values": {"anisotropy_constant_MJ_per_m3": 0.2, "anisotropy_energy_meV_per_magnetic_atom": 0.11, "easy_axis": "c", "hard_axis": "b", "direction_is_clear_of_the_k_point_error": true, "orbital_moments_μB": {"spins along c": {"Mn": -0.011}, "spins along a": {"Mn": -0.01}}}, "ground_state": {"method": "r²SCAN", "program": "dft", "energy_above_hull_meV_per_atom": 70, "magnetic_order": "antiferromagnetic"}, "notes_on_the_results": {"notes": ["In the calculated order, spins are parallel out to 3.19 Å, and opposed in all of the Mn–Mn pairs at 5.35 Å and in all at 6.23 Å. The real crystal's pattern can be another.", "Spin–orbit coupling is added to the collinear state by second variation. In r²SCAN the spin moments within atomic spheres are Mn ±3.34, N1 ±0.04, N2 ±0.03 μB.", "The easiest direction is c. Spins along a cost 0.110 meV per magnetic atom more, and along b, the hardest, 0.701. The barrier between the first two is K = 0.202 MJ/m³, to within about 0.004 from the k-points and how they are summed.", "In meV per magnetic atom, the energy along a less that along c is made of +0.044 from spin–orbit coupling in second variation with smearing, +0.000 from removing the smearing and +0.066 from the dipolar fields between the atoms (without a sample's shape). Half the change in each element's spin–orbit energy is Mn +0.047, Sc −0.001, N −0.001. That splits what two elements cause together equally between them, and would add up to the first part if second order were exact.", "Orbital moments are means over a site's atoms, projected on orthogonalised (Löwdin) atomic orbitals, in second variation, and positive where parallel to the atom's spin.", "The dipolar part is summed over the spin density of the run without spin–orbit coupling. It leaves out each atom's field on itself, taking an atom to be all the points that lie nearest to it.", "In its projected form, r²SCAN sees the spin density only along the direction that is being tested, so a tilt of the spins away from that direction has no exchange field.", "The finest k-mesh has 1,728 points. The directions' energies are summed on it by tetrahedra, which have no smearing but converge more slowly with the k-mesh. The density, the spin and orbital moments and the elements' shares have a Gaussian smearing of 0.1 eV. The PAW data and the cutoff, of 561 eV, are the defaults of the DFT code.", "The remaining notes are on the crystal's structure and ground state.", "The ground state's bands, in r²SCAN, touch or overlap only slightly, and that functional can close a real gap."]}, "run_times": {"this_property": ["r²SCAN single point (16 atoms, 216 k-points, spin-polarised): 54 s on 8 vCPUs (Intel Xeon).", "NumPy and SciPy, dipolar sum over the spin density: 7 s on 8 vCPUs (Intel Xeon).", "r²SCAN single point with force-theorem magnetic anisotropy, continued from the converged state (16 atoms, 216 k-points, 1,728-point k-mesh for the non-self-consistent bands, spin-polarised): 3.8 min on 8 vCPUs (Intel Xeon).", "Together these used 38 vCPU-minutes."]}}